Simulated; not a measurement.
{"formula": "BaSrZn2O2Te2", "space_group": "P3m1", "property": "spin–orbit splittings at the band edges", "method": {"name": "r²SCAN with spin–orbit coupling", "program": "dft", "known_error": "In our tests on 11 semiconductors with no atom heavier than tellurium, r²SCAN's split-off energies were typically 5% under the measured ones (in Carrier and Wei, arXiv:cond-mat/0403409), while its gaps are usually too narrow, and its spin splittings have had only one test against measurement (Sakano et al., arXiv:1205.3005)."}, "notes": ["The bands, and so the gap, were made self-consistent with spin–orbit coupling, with no atom moved.", "Coordinates of k are in the reciprocal axes of the conventional cell.", "The remaining notes are on the crystal's structure and ground state.", "The gap in r²SCAN is typically 20 to 30% too narrow, by our tests.", "With spin–orbit coupling a gap in r²SCAN is usually too narrow, so it needn't be nearer the real one than the gap without."], "structure": {"cell": {"a": 4.253, "c": 12.599}, "sites": [["Ba", "1a", 0, 0, 0], ["Sr", "1b", "1/3", "2/3", 0.5003], ["Zn", "1c", "2/3", "1/3", 0.3066], ["Zn", "1c", "2/3", "1/3", 0.7916], ["O", "1c", "2/3", "1/3", 0.4566], ["O", "1c", "2/3", "1/3", 0.942], ["Te", "1a", 0, 0, 0.7074], ["Te", "1b", "1/3", "2/3", 0.222]], "relaxed_in": "r²SCAN", "starting_structure": "a calculated one from the Open Quantum Materials Database"}, "values": {"r²SCAN_gap_without_the_coupling_eV": 2.54, "r²SCAN_gap_with_the_coupling_eV": 2.29, "valence_top_at": "Γ", "conduction_bottom_at": "near k = (0.01, 0, 0)", "valence_spin_splitting_meV": 0, "valence_spin_splitting_coefficient_α_eV_Å": "under 0.05", "conduction_spin_splitting_meV": 5, "conduction_spin_splitting_coefficient_α_eV_Å": 0.3}, "ground_state": {"method": "r²SCAN", "program": "dft", "energy_above_hull_meV_per_atom": 29, "magnetic_order": "none"}, "notes_on_the_results": {"notes": ["Without the coupling, neither edge is a threefold level that lies clear of the other bands, so no split-off energy is given.", "Spins at the valence edge: the band's two branches lie within 1 meV of each other. Near Γ they have no splitting that is linear in k, or one with a coefficient under 0.05 eV Å.", "Spins at the conduction edge: the band's two branches lie 4.7 meV apart. The edge lies 0.008 Å⁻¹ from Γ, where time reversal makes them meet, and 1.0 meV lower than the band there. Near Γ they part by 2αk, with a linear coefficient α of 0.30 eV Å across [0 0 1] and next to nothing along it. The spins circle round the point at right angles to k, in Rashba's pattern. Their component along any one axis makes up at most 50% of their squared length, with each direction of k weighted by its splitting squared. Rashba's pattern makes up 100% of the spins' squared length, with the same weights."]}, "run_times": {"this_property": ["r²SCAN+SOC single point with band energies (8 atoms, 54 k-points, with a search for the band edges over many further k-points): 21 s on 16 vCPUs (AMD EPYC)."]}}